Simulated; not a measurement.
{"formula": "Ba2MgAu4Ge3", "space_group": "P-4m2", "property": "orbital make-up of the electronic states", "method": {"name": "r²SCAN, with Löwdin's projections of the states", "program": "our DFT code", "known_error": "In our tests on 61 crystals, our DFT code and VASP agreed within 0.05 eV on a centre and 1 point on a share nine times in ten, but another choice of orbitals often changes a share by 10 to 60% of itself, and typically moves a centre by 0.1 eV, or by 0.3 for an early metal's d and 0.7 for a metal's p."}, "notes": ["Our DFT code projects the states on free atoms' orbitals, made orthogonal by Löwdin's method, and our own script averages over energy, so counts and shares are approximate.", "A shell's centre is the mean energy of the middle 80% of its filled states, over all its element's atoms, and its marks are the means around their 10% and 90% points. Its count includes its share of the bonds, so a formally empty shell has one too.", "Energies are from the Fermi level, and states are counted down to −12 eV, or −17 for Ba 5p, Ge 4s and Ge 4p. A shell may have gaps between its marks, so its centre is a mean and needn't be a level. Weight in a distant band can pull a mark far out, and the centre too.", "Densities of states are of both spins, and are converged to about 5%, except beside narrow peaks and in dips. Those at the Fermi level are averaged over about 0.1 eV, so beside a steep edge they take in its tail.", "The rest of the states lies in shells that aren't named, such as most elements' outer s, or in no orbital, as between the atoms. Most metals' empty p shells aren't projected on, so their neighbours' counts and shares take in part of that weight.", "The empty d shell of Ba is projected on for the shares, and not for the counts.", "The d shell of Ba is wide enough to take in part of the neighbours' states, so its weight at the Fermi level can be too high.", "These states are calculated without spin–orbit coupling, which would split Au 5d and Ba 5p."], "values": {"filled_shells": {"Ba 5p": {"electrons_per_atom": 6.0, "centre_eV": -13.53, "lower_mark_eV": -13.7, "upper_mark_eV": -12.7}, "Au 5d": {"electrons_per_atom": 9.7, "centre_eV": -4.92, "lower_mark_eV": -5.8, "upper_mark_eV": -3.6}, "Ge 4s": {"electrons_per_atom": 1.7, "centre_eV": -8.39, "lower_mark_eV": -9.9, "upper_mark_eV": -2.5}, "Ge 4p": {"electrons_per_atom": 3.4, "centre_eV": -2.88, "lower_mark_eV": -6.0, "upper_mark_eV": -0.4}}, "states_at_the_fermi_level_per_eV_per_atom": 0.37, "mean_states_per_eV_per_atom_in_ranges_from_the_fermi_level": {"−1.5 to 0 eV": 0.46, "−0.3 to 0 eV": 0.41, "0 to 0.3 eV": 0.41, "0 to 1.5 eV": 0.34}, "shares_at_the_fermi_level_percent": {"Ge 4p": 42, "Ba 5d": 25, "Au 5d": 12, "Ge 4s": 3, "the rest": 18}, "states_at_the_fermi_level_per_eV_per_atom_of_its_element": {"Ba 5d": 0.46, "Au 5d": 0.11, "Ge 4s": 0.041, "Ge 4p": 0.53}}, "structure": {"cell": {"a": 4.609, "c": 10.861}, "sites": [["Ba", "2g", 0, 0.5, 0.2584], ["Mg", "1a", 0, 0, 0], ["Au", "1c", 0.5, 0.5, 0.5], ["Au", "1d", 0, 0, 0.5], ["Au", "2g", 0, 0.5, 0.8702], ["Ge", "1b", 0.5, 0.5, 0], ["Ge", "2g", 0, 0.5, 0.6255]], "relaxed_in": "r²SCAN", "starting_structure": "a calculated one from the Alexandria database"}, "ground_state": {"method": "r²SCAN", "program": "our DFT code", "energy_above_hull_meV_per_atom": 41, "magnetic_order": "none"}, "notes_on_the_results": {"notes": ["Within 1.5 eV of the Fermi level the density of states, per eV and atom and averaged over about 0.1 eV, is highest (0.61) at −0.70 eV. It stays above half of that from −2.12 to +1.08 eV, which reaches beyond those 1.5 eV. Within 1.5 eV of the Fermi level it is lowest (0.24) at +1.45 eV."]}, "run_times": {"this_property": ["Our DFT code, r²SCAN single point with density of states, 2 runs (10 atoms, 256 k-points, 1,176-point k-mesh for the density of states): 36 to 42 s each on 16 vCPUs (AMD EPYC).", "Of these, the runs added for the analysis of the shells (methods run: r²SCAN) used 11 vCPU-minutes.", "Of these, the runs added for the analysis of the Fermi level (methods run: r²SCAN) used 9.6 vCPU-minutes.", "A calculation may also rest on runs that weren't added for it."]}}